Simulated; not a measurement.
{"material": "P4/mmm TiAlN₂(001) [rock salt (100)] on Fm-3m ThGe(100)", "family": "joints between two conductors", "design": {"substrate": "ThGe", "film": "TiAlN2", "fit": 1}, "method": "One abrupt interface between two stoichiometric slabs in vacuum, at 0 K, with the film strained to the substrate. Indices are on the axes of each space group's standard setting. Each crystal was relaxed beforehand in r²SCAN+rVV10 in VASP. The learned potential PET-MAD ranked its faces and endings, and with D3 chose the arrangement, and but for magnetic metals and some other magnets set the film's thinning and inner displacements and each slab's far face, which DFT holds as they are. r²SCAN+rVV10 in our DFT code (PAW, 480 eV, dipole correction) relaxed up to 6 Å on each side of the interface, and the same atoms of each slab alone, for up to three pairs of endings. The values are those of the pair with the highest work of separation less the cost of its two cuts, which is the potential's less what the bare slabs gain in DFT.", "check_against_measurements": {"summary": "The works were compared with published values for 30 pairs. The 6 pairs of solid elements, whose values rest on estimated surface energies, were 0.27 J/m² off (root mean square), but the 24 of a metal on a carbide, nitride or boride, mostly measured as liquid drops and then raised by 28% (the median by which the solid metals' calculated surface energies exceed their liquids' measured surface tensions), were 1.3 J/m² too high on average, and their differences hardly beat predicting none (1.15 against 1.26 J/m²). The work functions of 41 faces, nearly all of elements, were 0.31 eV off, and 0.11 eV too low on average. Works between other compounds, and the distance, are unchecked. About a fifth of the library was added after this comparison: most of its magnets, ordered alloys and semimetals, every crystal of over 24 atoms, and those with Pr, Nd or a noble gas.", "properties": {"work of separation": {"bar": "missed, with an error in a change of 1.18 J/m², against a bar of 0.45 and 1.44 for predicting no change", "least_change_taken_as_resolved": "1.45 J/m²"}, "contact potential": {"bar": "missed, with an error in a change of 0.41 eV, against a bar of 0.30 and 0.82 for predicting no change", "least_change_taken_as_resolved": "0.45 eV"}}}, "warnings": ["Under this face, TiAlN₂'s ordered cell has planes with unlike shares of Al and Ti, where a random alloy's are alike. So its bare levels and the values belong to this ordering and ending, and needn't be the alloy's.", "TiAlN₂ is a small ordered cell, which stands for a crystal whose mixed atoms are usually disordered.", "Nothing tests how far the two crystals would react in time, or whether this interface could be grown. Other faces, endings or oxygen contents can give very different values."], "substrate": {"formula": "ThGe", "space_group": "Fm-3m", "lattice_lengths_A": [6.074, 6.074, 6.074], "face": "(100)", "cells_in_the_ending": 1, "outer_planes_before_relaxing": "ThGe, ThGe at 3.0 Å", "on_the_relaxed_bare_face": "each element's outermost atom lies at a depth of 0.0 Å for Ge and 0.1 Å for Th", "bare_work_function_eV": 3.84}, "film": {"formula": "TiAlN2", "space_group": "P4/mmm", "lattice_lengths_A": [2.923, 2.923, 4.207], "face": "(001)", "cells_in_the_ending": 1, "outer_planes_before_relaxing": "TiN, AlN at 2.1 Å", "on_the_relaxed_bare_face": "each element's outermost atom lies at a depth of 0.0 Å for N, 0.0 Å for Ti and 2.1 Å for Al", "note": "The lattice lengths are the unstrained crystal's, and the bare levels the strained film's.", "bare_work_function_eV": 1.75}, "fit": "9 cells of TiAlN₂(001) on 4 of ThGe(100), with [010] along [011], in 73.8 Å² and 140 atoms; the film is strained by −2.1% and −2.1% in the plane and +2.0% along its normal", "values": {"work_of_separation_J_per_m2": 1.85, "shortest_distance_across_A": 2.54, "contact_potential_eV": -2.08}, "standard_errors": {}, "definitions": {"work_of_separation_J_per_m2": "The energy to part the interface into two relaxed slabs, with the film still strained.", "shortest_distance_across_A": "The shortest distance between an atom of the substrate and one of the film.", "contact_potential_eV": "The film's work function less the substrate's, on the bare faces that join."}, "search": ["the learned potential PET-MAD, with D3's dispersion, relaxed 32 placings of 2 pairs of endings, and has a work of separation of 1.70 J/m² for this one", "ThGe ends, before relaxing and in one cell of its face, in ThGe, ThGe at 3.0 Å", "TiAlN₂ ends, before relaxing and in one cell of its face, in TiN, AlN at 2.1 Å", "TiAlN₂'s indices are on its ordered cell's axes, and its (001) is the (100) face of its parent rock salt"], "other_endings": ["in the same DFT with TiAlN₂ ending in AlN, TiN at 2.1 Å, which ranks 0.67 J/m² behind: contact potential −1.45 eV and work of separation 1.22 J/m², with a bare work function of 2.38 eV for TiAlN₂ and Al–Ge nearest across (its joined cell's furthest atom, of Al, moved 0.54 Å)"], "bonding": "shortest distance across 2.54 Å (Ti–Ge, the film's atom first); contacts within 1.17 times their covalent radii and 0.7 Å of both atoms' shortest: Ti–Ge 12.2 per nm² at 2.54–3.12 Å, N–Th 5.4 per nm² at 2.93–2.94 Å, Ti–Th 5.4 per nm² at 3.23 Å", "structure": {"cell_A": [[8.59, 0.0, 0.0], [0.0, 8.59, 0.0], [0.0, 0.0, 35.84]], "symbols": "Th Ge Th Ge Th Ge Th Ge Th Ge Th Ge Th Ge Th Ge Th Ge Th Ge Th Ge Th Ge Th Ge Th Ge Th Ge Th Ge Al N Ti N Al N Ti N Al N Ti N Al N Ti N Al N Ti N Al N Ti N Al N Ti N Al N Ti N Al N Ti N Al N Ti N Al N Ti N Al N Ti N Al N Ti N Al N Ti N Al N Ti N Al N Ti N Al N Ti N Al N Ti N Al N Ti N Al N Ti N Al N Ti N Al N Ti N Al N Ti N Al N Ti N Al N Ti N Al N Ti N Al N Ti N", "substrate_atoms": 32, "positions_from_the_learned_potential_A": [[2.15, 2.15, 6.73], [0.01, 8.59, 6.56], [0.0, 0.0, 9.68], [2.15, 2.15, 9.66], [2.15, 2.15, 12.71], [0.02, 8.58, 12.68], [8.52, 0.08, 15.58], [2.16, 2.14, 15.94], [2.15, 6.44, 6.73], [0.01, 4.29, 6.56], [0.0, 4.3, 9.68], [2.15, 6.45, 9.66], [2.15, 6.45, 12.66], [0.02, 4.31, 12.69], [8.51, 4.2, 15.59], [2.14, 6.44, 16.27], [6.45, 2.15, 6.73], [4.3, 8.59, 6.56], [4.3, 0.0, 9.68], [6.44, 2.15, 9.66], [6.45, 2.15, 12.6], [4.28, 8.58, 12.69], [4.38, 0.07, 15.59], [6.45, 2.14, 15.49], [6.45, 6.44, 6.73], [4.3, 4.29, 6.56], [4.3, 4.3, 9.68], [6.44, 6.45, 9.66], [6.45, 6.44, 12.71], [4.28, 4.32, 12.69], [4.38, 4.21, 15.59], [6.46, 6.44, 15.94], [2.17, 0.71, 29.19], [3.6, 7.87, 29.28], [3.6, 7.87, 27.08], [2.17, 0.71, 27.08], [2.17, 0.71, 24.97], [3.6, 7.87, 24.97], [3.61, 7.88, 22.84], [2.17, 0.72, 22.86], [2.16, 0.74, 20.73], [3.62, 7.9, 20.78], [3.57, 7.84, 18.7], [2.16, 0.69, 18.79], [5.03, 0.71, 29.19], [6.46, 7.87, 29.28], [6.46, 7.87, 27.08], [5.03, 0.71, 27.08], [5.03, 0.71, 24.97], [6.46, 7.87, 24.97], [6.46, 7.88, 22.84], [5.04, 0.72, 22.89], [5.06, 0.75, 20.62], [6.46, 7.91, 20.73], [6.46, 7.81, 18.46], [5.02, 0.7, 18.54], [7.89, 0.71, 29.19], [0.73, 7.87, 29.28], [0.74, 7.87, 27.08], [7.9, 0.71, 27.08], [7.9, 0.71, 24.97], [0.74, 7.87, 24.97], [0.72, 7.88, 22.84], [7.89, 0.72, 22.9], [7.86, 0.75, 20.61], [0.71, 7.9, 20.78], [0.77, 7.84, 18.68], [7.9, 0.7, 18.53], [2.17, 6.44, 29.19], [3.6, 5.01, 29.28], [3.6, 5.01, 27.08], [2.17, 6.44, 27.08], [2.17, 6.44, 24.97], [3.6, 5.01, 24.97], [3.61, 4.99, 22.84], [2.17, 6.44, 22.86], [2.17, 6.44, 20.82], [3.62, 4.98, 20.78], [3.57, 5.04, 18.69], [2.17, 6.44, 18.9], [5.03, 6.44, 29.19], [6.46, 5.01, 29.28], [6.46, 5.01, 27.08], [5.03, 6.44, 27.08], [5.03, 6.44, 24.97], [6.46, 5.01, 24.97], [6.46, 4.99, 22.84], [5.04, 6.44, 22.86], [5.06, 6.44, 20.73], [6.46, 4.97, 20.73], [6.46, 5.07, 18.46], [5.01, 6.44, 18.79], [7.89, 6.44, 29.19], [0.73, 5.01, 29.28], [0.74, 5.01, 27.08], [7.9, 6.44, 27.08], [7.9, 6.44, 24.97], [0.74, 5.01, 24.97], [0.72, 4.99, 22.84], [7.89, 6.44, 22.86], [7.87, 6.44, 20.73], [0.71, 4.98, 20.78], [0.77, 5.04, 18.69], [7.91, 6.44, 18.79], [2.17, 3.58, 29.19], [3.6, 2.14, 29.28], [3.6, 2.14, 27.08], [2.17, 3.57, 27.08], [2.17, 3.57, 24.97], [3.6, 2.14, 24.97], [3.61, 2.14, 22.84], [2.17, 3.57, 22.86], [2.17, 3.55, 20.73], [3.63, 2.14, 20.73], [3.54, 2.14, 18.46], [2.16, 3.59, 18.79], [5.03, 3.58, 29.19], [6.46, 2.14, 29.28], [6.46, 2.14, 27.08], [5.03, 3.57, 27.08], [5.03, 3.57, 24.97], [6.46, 2.14, 24.97], [6.46, 2.14, 22.85], [5.04, 3.57, 22.89], [5.06, 3.54, 20.62], [6.46, 2.14, 20.72], [6.46, 2.14, 18.08], [5.02, 3.58, 18.54], [7.89, 3.58, 29.19], [0.73, 2.14, 29.28], [0.74, 2.14, 27.08], [7.9, 3.57, 27.08], [7.9, 3.57, 24.97], [0.74, 2.14, 24.97], [0.72, 2.14, 22.84], [7.89, 3.57, 22.9], [7.86, 3.54, 20.62], [0.7, 2.14, 20.73], [0.79, 2.14, 18.45], [7.9, 3.59, 18.53]], "relaxed_positions_A": [[2.15, 2.15, 6.73], [0.01, 8.59, 6.56], [0.0, 0.0, 9.68], [2.15, 2.15, 9.66], [2.15, 2.15, 12.73], [0.03, 8.57, 12.69], [8.52, 0.08, 15.66], [2.16, 2.15, 15.94], [2.15, 6.44, 6.73], [0.01, 4.29, 6.56], [0.0, 4.3, 9.68], [2.15, 6.45, 9.66], [2.15, 6.45, 12.67], [0.03, 4.32, 12.69], [8.52, 4.21, 15.66], [2.16, 6.44, 16.26], [6.45, 2.15, 6.73], [4.3, 8.59, 6.56], [4.3, 0.0, 9.68], [6.44, 2.15, 9.66], [6.45, 2.15, 12.65], [4.28, 8.57, 12.69], [4.38, 0.08, 15.66], [6.45, 2.15, 15.53], [6.45, 6.44, 6.73], [4.3, 4.29, 6.56], [4.3, 4.3, 9.68], [6.44, 6.45, 9.66], [6.45, 6.45, 12.73], [4.28, 4.32, 12.69], [4.38, 4.21, 15.66], [6.45, 6.44, 15.94], [2.16, 0.72, 29.26], [3.59, 7.87, 29.35], [3.59, 7.87, 27.16], [2.16, 0.71, 27.15], [2.16, 0.71, 25.04], [3.59, 7.87, 25.04], [3.61, 7.89, 22.88], [2.16, 0.72, 22.9], [2.16, 0.75, 20.73], [3.62, 7.9, 20.79], [3.56, 7.84, 18.67], [2.16, 0.7, 18.8], [5.02, 0.72, 29.26], [6.45, 7.87, 29.35], [6.46, 7.87, 27.16], [5.03, 0.71, 27.15], [5.03, 0.71, 25.04], [6.46, 7.87, 25.04], [6.46, 7.89, 22.88], [5.03, 0.72, 22.95], [5.05, 0.74, 20.59], [6.46, 7.92, 20.74], [6.46, 7.82, 18.37], [5.0, 0.69, 18.46], [7.89, 0.72, 29.26], [0.73, 7.87, 29.35], [0.73, 7.87, 27.16], [7.89, 0.71, 27.15], [7.89, 0.71, 25.04], [0.73, 7.87, 25.04], [0.72, 7.89, 22.88], [7.88, 0.72, 22.95], [7.86, 0.74, 20.59], [0.7, 7.9, 20.79], [0.77, 7.84, 18.66], [7.91, 0.69, 18.46], [2.16, 6.44, 29.26], [3.59, 5.01, 29.35], [3.59, 5.01, 27.16], [2.16, 6.44, 27.15], [2.16, 6.44, 25.04], [3.59, 5.01, 25.04], [3.61, 5.0, 22.88], [2.16, 6.44, 22.9], [2.16, 6.44, 20.83], [3.62, 4.98, 20.79], [3.56, 5.05, 18.67], [2.16, 6.44, 18.93], [5.02, 6.44, 29.26], [6.45, 5.01, 29.35], [6.46, 5.01, 27.16], [5.03, 6.44, 27.15], [5.03, 6.44, 25.04], [6.46, 5.01, 25.04], [6.46, 4.99, 22.88], [5.03, 6.44, 22.9], [5.06, 6.44, 20.73], [6.46, 4.97, 20.74], [6.46, 5.06, 18.37], [5.01, 6.44, 18.8], [7.89, 6.44, 29.26], [0.73, 5.01, 29.35], [0.73, 5.01, 27.16], [7.89, 6.44, 27.15], [7.89, 6.44, 25.04], [0.73, 5.01, 25.04], [0.72, 5.0, 22.88], [7.88, 6.44, 22.9], [7.85, 6.44, 20.73], [0.7, 4.98, 20.79], [0.77, 5.04, 18.66], [7.9, 6.44, 18.8], [2.16, 3.58, 29.26], [3.59, 2.15, 29.35], [3.59, 2.15, 27.16], [2.16, 3.58, 27.15], [2.16, 3.58, 25.04], [3.59, 2.15, 25.04], [3.61, 2.15, 22.88], [2.16, 3.57, 22.9], [2.16, 3.54, 20.73], [3.64, 2.15, 20.74], [3.54, 2.15, 18.37], [2.16, 3.59, 18.8], [5.02, 3.58, 29.26], [6.45, 2.15, 29.35], [6.46, 2.15, 27.16], [5.03, 3.58, 27.15], [5.03, 3.58, 25.04], [6.46, 2.15, 25.04], [6.46, 2.15, 22.89], [5.03, 3.57, 22.95], [5.05, 3.55, 20.59], [6.46, 2.15, 20.69], [6.46, 2.15, 18.08], [5.0, 3.6, 18.46], [7.89, 3.58, 29.26], [0.73, 2.15, 29.35], [0.73, 2.15, 27.16], [7.89, 3.58, 27.15], [7.89, 3.58, 25.04], [0.73, 2.15, 25.04], [0.71, 2.15, 22.88], [7.88, 3.57, 22.95], [7.86, 3.55, 20.59], [0.69, 2.15, 20.74], [0.78, 2.15, 18.37], [7.91, 3.6, 18.46]], "largest_force_eV_per_A": 0.008}, "run_times": ["structure search with the learned potential PET-MAD and D3 (140 atoms): 202 s on 16 vCPUs (Intel Xeon).", "r²SCAN+rVV10 relaxation of a slab in our DFT code, 4 runs (32 to 140 atoms): 63 to 587 s each on 16 vCPUs (Intel Xeon).", "r²SCAN+rVV10 single point of a slab in our DFT code, 4 runs (32 to 140 atoms): 31 to 389 s each on 16 vCPUs (AMD EPYC, Intel Xeon).", "r²SCAN+rVV10 relaxation of a slab in our DFT code (108 atoms): 281 s on 16 vCPUs (Intel Xeon).", "r²SCAN+rVV10 single point of a slab in our DFT code (108 atoms): 481 s on 16 vCPUs (Intel Xeon)."]}